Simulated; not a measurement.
{"formula": "VH2", "space_group": "I4/mmm", "property": "plasma frequency and Fermi velocity", "method": {"name": "r²SCAN", "program": "The DFT code and BoltzTraP2 26.3.1", "known_error": "In our tests on 28 metals, its plasma frequencies missed the measured ones by 13% in the median and were mostly too high, most of all in the magnets Fe and FeSn, at 1.7 and 2.6 times the measured."}, "notes": ["BoltzTraP2 interpolated the bands from 432 irreducible k-points. The sums over the Fermi surface are at 300 K, without spin–orbit coupling. The plasma frequency is Drude's, unscreened. All electrons are taken to have one mean free path λ, which isn't calculated. Correlations that make electrons heavier are left out.", "These are the figures of the magnetic order that is given, and can change much with that order."], "caution": "The crystal's structure or ground state is in some doubt; see the notes after the results.", "structure": {"cell": {"a": 3.087, "c": 4.155}, "sites": [["V", "2a", 0, 0, 0], ["H", "4d", 0, 0.5, 0.25]], "relaxed_in": "r²SCAN", "starting_structure": "a measured one from the Crystallography Open Database"}, "values": {"plasma_frequency_eV": 3.97, "rms_fermi_velocity_1e5_m_per_s": 3.08, "resistivity_times_mean_free_path_1e-16_ohm_m2": 10.4, "lowest_plasma_frequency_eV": 3.92, "highest_plasma_frequency_eV": 4.0, "resistivity_times_mean_free_path_along_best_axis_1e-16_ohm_m2": 9.29, "resistivity_times_mean_free_path_along_worst_axis_1e-16_ohm_m2": 13.7}, "ground_state": {"method": "r²SCAN", "program": "dft", "energy_above_hull_meV_per_atom": 0, "magnetic_order": "antiferromagnetic"}, "notes_on_the_results": {"notes": ["The plasma frequency is 4.00 eV in the ab plane and 3.92 along c, with a root mean square of 3.97.", "The resistivity times λ is 9.29 × 10⁻¹⁶ Ω m² in the ab plane and 13.7 along c, with a harmonic mean of 10.4.", "The remaining notes are on the crystal's structure and ground state.", "The crystal's relaxation began in space group Fm-3m with 3 atoms in the primitive cell, and didn't keep that symmetry.", "Only some starts reach its moments, and DFT often gives such a metal moments that the real one lacks, so this one's may not be real."]}, "run_times": {"this_property": ["r²SCAN single point with band energies, 3 runs (6 atoms, 6,912 k-points, spin-polarised): from 6 s (bands at 320 k-points) to 8 s (bands at 432 k-points) on 16 vCPUs, summing to 21 s.", "BoltzTraP2, band interpolation and Boltzmann transport, 2 runs (6 atoms, 4 bands): 9 s (180 irreducible k-points) and 9 s (432 irreducible k-points) on 4 vCPUs (Intel Xeon).", "Together these used 6.8 vCPU-minutes."]}}